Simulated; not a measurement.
{"formula": "CdCoF6", "space_group": "R-3", "property": "altermagnetism and spin splitting", "method": {"name": "r²SCAN+U (U = 2.3 eV on Co)", "program": "dft", "known_error": "Its classing of a given order agreed with a second analysis for all 137 antiferromagnets in our tests, so it is as sure as the calculated order and structure."}, "notes": ["These values belong to the calculated collinear order, which may well not be the real one, and another order would have others.", "The remaining notes are on the crystal's structure and ground state.", "In our tests on five chlorides and bromides, the gap in r²SCAN with a U was up to 1.5 eV too narrow. We have tested no fluoride, whose gap may be several eV too narrow.", "r²SCAN+U can choose the wrong magnetic order, or give one to a crystal that really has none."], "caution": "The crystal's structure or ground state is in some doubt; see the notes after the results.", "structure": {"cell": {"a": 5.021, "c": 13.726}, "sites": [["Cd", "3a", 0, 0, 0], ["Co", "3b", 0, 0, 0.5], ["F", "18f", 0.0145, 0.2982, 0.4253]], "relaxed_in": "r²SCAN+U (U = 2.3 eV on Co)", "starting_structure": "a calculated one, made by putting other elements into a structure from the Materials Project or the Crystallography Open Database and relaxing it with the learned potential PET-OMat"}, "values": {"is_altermagnet": false, "largest_spin_moment_within_a_sphere_μB": 0.91}, "ground_state": {"method": "r²SCAN+U", "program": "dft", "energy_above_hull_meV_per_atom": 0, "magnetic_order": "antiferromagnetic", "kind_of_order_is_decided_in_this_method": false}, "notes_on_the_results": {"notes": ["In the calculated order, spins are parallel out to 5.02 Å, and opposed in all of the Co–Co pairs at 5.42 Å and in all at 7.39 Å. The real crystal's pattern can be another.", "It isn't an altermagnet, since a translation takes one spin's atoms to the other's, which makes the two spins' bands the same at every k-point. None of the orders that were searched is one.", "The remaining notes are on the crystal's structure and ground state.", "The magnetic order is undecided, since the lowest states are too close to rank with confidence.", "The gap depends on the order: in r²SCAN+U and on the same k-points, another state, with a net moment of 1.0 μB per formula unit, has a gap that is 0.08 eV narrower."]}}